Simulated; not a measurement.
{"formula": "Ba4Fe3O10", "space_group": "Cmce", "property": "band gap", "method": {"name": "HSE06, without phonons or spin–orbit coupling", "program": "dft", "known_error": "In our tests on 44 magnetic insulators of 3d metals, HSE06 missed the measured gap, mostly an edge of absorption, by 0.7 eV on average, and was usually too wide."}, "notes": ["The least direct gap is taken within one spin.", "HSE06's band edges were sought on its k-mesh, at points where the ground state's bands lie at or near their edges, and where its own levels pointed to a narrower gap. So a place that symmetry doesn't fix is usually taken from those bands, and is only rough.", "Coordinates of k are in the reciprocal axes of the conventional cell.", "The remaining notes are on the crystal's structure and ground state.", "r²SCAN+U can choose the wrong magnetic order, or give one to a crystal that really has none."], "caution": "The crystal's structure or ground state is in some doubt; see the notes after the results.", "structure": {"cell": {"a": 5.729, "b": 13.098, "c": 12.891}, "sites": [["Ba", "8f", 0, 0.0355, 0.361], ["Ba", "8f", 0, 0.2422, 0.1074], ["Fe", "4a", 0, 0, 0], ["Fe", "8f", 0, 0.1262, 0.8469], ["O", "8e", 0.25, 0.3774, 0.25], ["O", "8f", 0, 0.0287, 0.1467], ["O", "8f", 0, 0.2356, 0.3551], ["O", "16g", 0.22, 0.1017, 0.9685]], "relaxed_in": "r²SCAN+U (U = 2.5 eV on Fe)", "starting_structure": "a guess, made by putting other elements into another crystal's structure, and relaxing or resizing it with learned potentials"}, "values": {"band_gap_eV": 1.0, "gap_type": "indirect, but nearly direct", "valence_top_at": "near k = (0, 1, 0.48)", "conduction_bottom_at": "Γ", "least_direct_gap_eV": 1.01, "least_direct_gap_at": "Γ", "sizes_of_the_largest_moments_within_atomic_spheres_μB": {"Fe": 3.37}}, "ground_state": {"method": "r²SCAN+U", "program": "dft", "energy_above_hull_meV_per_atom": 13, "band_gap_eV": 0.69, "magnetic_order": "ferrimagnetic", "kind_of_order_is_decided_in_this_method": false}, "notes_on_the_results": {"notes": ["Both edges belong to the majority spin.", "HSE06 was started in more than one way, since it can stay in whichever state of an open shell it begins with.", "The run that is given began from a filling of the orbitals that a search in PBEsol+U had found, with a U on the d or f orbitals in its semilocal first stage alone.", "It ends 0.2 meV per atom below the state that HSE06 reaches from r²SCAN+U's moments alone, on the same structure.", "Another state of the electrons lies only 0.2 meV per atom above this one in HSE06, and has a gap of about 0.9 eV, so the result hangs on a very small difference in energy.", "The remaining notes are on the crystal's structure and ground state.", "The magnetic order is undecided, since the lowest states are too close to rank with confidence."]}, "run_times": {"this_property": ["HSE06 single point with band energies, 2 runs (34 atoms, 24 k-points, bands at 6 k-points, spin-polarised): 88 s to 2.0 min each on 32 vCPUs (AMD EPYC).", "PBEsol+U single point, 2 runs (34 atoms, 12 k-points, spin-polarised): 23 to 34 s each on 4 vCPUs (AMD EPYC).", "PBEsol+U search for the lowest filling of the orbitals (34 atoms, 12 k-points, spin-polarised, light settings): 4.8 min on 4 vCPUs (AMD EPYC).", "Together these used 2.2 vCPU-hours."]}}